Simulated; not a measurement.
{"formula": "W3Mo4", "space_group": "I4/mmm", "property": "optical response and colour of a metal", "method": {"name": "r²SCAN", "program": "dft", "known_error": "In our tests on 21 metals, its reflectance near 633 nm missed the measured one by 4 percentage points in the median, but by 19 to 28 in copper, TiN and AuAl₂, and in an earlier test by 38 in VN."}, "notes": ["The spectrum is that of independent particles, without local fields or spin–orbit coupling. The free electrons' damping isn't calculated, but taken as 0.1 eV. The transitions between bands are smeared by 0.1 eV, and their lifetimes, which would smooth peaks and dips, are left out.", "A reflectance is a flat surface's at normal incidence, and the colour is that of its mirror reflection in daylight. They and ε are means over polarisations. The film is free-standing and has that mean ε, and the sunlight is AM1.5G. The sphere is far smaller than the wavelength, and a value for a range is a mean over photon energy.", "The lowest plasmon is taken as the first energy at which ε₁ rises through zero with an ε₂ under 2, or under 5 if that zero is sharp. The strongest peak of energy loss can lie far higher. Over 8 eV ε₁ often grazes zero, so the plasmon can be many eV wide, and another zero could have counted. Its energy hasn't been tested against measurement."], "values": {"unscreened_plasma_energy_of_free_electrons_eV": 7.53, "polarisation_of_plasmon_and_onset": "none, as they are those of the mean ε", "lowest_plasmon_eV": 10.79, "interband_onset_eV": null, "reflectance_percent": {"450 nm": 57, "550 nm": 57, "633 nm": 58, "650 nm": 58}, "permittivity_at_633_nm": {"ε1": 4.1, "ε2": 30}, "interband_ε2": {"0.5 eV": 28, "0.75 eV": 24, "1 eV": 21, "1.25 eV": 18, "1.5 eV": 20, "2 eV": 30, "3 eV": 25, "5 eV": 26}, "colour_CIELAB": {"L*": 80, "a*": 2, "b*": 1, "C*": 2}, "sunlight_absorbed_by_an_opaque_piece_percent": 36, "daylight_through_a_10_nm_film_percent": 15, "width_of_hyperbolic_range_eV": 0.0, "absorption_of_a_small_sphere_in_water_um2_per_um3": {"400 to 700 nm": 9.3, "700 to 1350 nm": 5.0}, "mean_interband_ε2_from_800_to_2500_nm": 21}, "structure": {"cell": {"a": 3.159, "c": 22.124}, "sites": [["W", "2a", 0, 0, 0], ["W", "4e", 0, 0, 0.2859], ["Mo", "4e", 0, 0, 0.1426], ["Mo", "4e", 0, 0, 0.4286]], "relaxed_in": "r²SCAN", "starting_structure": "a calculated one from the Alexandria database"}, "ground_state": {"method": "r²SCAN", "program": "dft", "energy_above_hull_meV_per_atom": 6, "magnetic_order": "none"}, "notes_on_the_results": {"notes": ["The mean ε₁ first rises through zero at 1.49 eV, but with an ε₂ of 21 that is too damped to count as a plasmon. The lowest zero that is sharp, or has little loss, is the plasmon at 10.79 eV.", "Up to 8 eV, the mean ε₂ of the transitions between bands has local peaks of 30 at 2.0 eV and 26 at 4.9 eV. It is already over 1 at 0.3 eV, the lowest energy that is looked at, so no onset is given. A clear window, in which it stays under 1 just above the plasmon, is looked for only where the plasmon lies under 5 eV.", "Between 0.5 and 5 eV, a small sphere of it in water absorbs with its most prominent peak at 1.44 eV, where its cross-section for each volume is 7.4 μm² per μm³ and ε is −2.5 + 21i for the polarisation that absorbs most. By 5 eV that cross-section has risen further, to 21. The sphere's plasmon needs ε₁ near −3.5 and a small ε₂.", "From 2.90 eV to 3.01 eV, ε₁ is negative for one polarisation and positive for another, and that is the widest of several such stretches. But to count as hyperbolic it has to be larger in size than ε₂ in both, and no such range is 0.05 eV wide. Within that stretch it comes nearest at 2.92 eV, where ε is −0.34 + 26i across c and 0.30 + 26i along c."]}, "run_times": {"this_property": ["r²SCAN single point with independent-particle optics (7 atoms, 512 k-points, 69 empty bands): 15 min on 4 vCPUs (AMD EPYC)."]}}